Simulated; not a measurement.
{"formula": "Zr6MnCu", "space_group": "I4/mmm", "property": "plasma frequency and Fermi velocity", "method": {"name": "r²SCAN", "program": "The DFT code and BoltzTraP2 26.3.1", "known_error": "In our tests on 28 metals, its plasma frequencies missed the measured ones by 13% in the median and were mostly too high, most of all in the magnets Fe and FeSn, at 1.7 and 2.6 times the measured."}, "notes": ["BoltzTraP2 interpolated the bands from 338 irreducible k-points. The sums over the Fermi surface are at 300 K, without spin–orbit coupling. The plasma frequency is Drude's, unscreened. All electrons are taken to have one mean free path λ, which isn't calculated. Correlations that make electrons heavier are left out.", "These are the figures of the magnetic order that is given, and can change much with that order.", "The remaining notes are on the crystal's structure and ground state.", "r²SCAN can give a metal moments that are too large, or that the real one lacks, and can choose the wrong order."], "structure": {"cell": {"a": 4.685, "c": 14.938}, "sites": [["Zr", "4e", 0, 0, 0.2474], ["Zr", "8g", 0, 0.5, 0.1089], ["Mn", "2a", 0, 0, 0], ["Cu", "2b", 0, 0, 0.5]], "relaxed_in": "r²SCAN", "starting_structure": "a calculated one from the Alexandria database"}, "values": {"plasma_frequency_eV": 3.6, "rms_fermi_velocity_1e5_m_per_s": 3.59, "resistivity_times_mean_free_path_1e-16_ohm_m2": 14.3, "lowest_plasma_frequency_eV": 3.03, "highest_plasma_frequency_eV": 3.86, "resistivity_times_mean_free_path_along_best_axis_1e-16_ohm_m2": 12.6, "resistivity_times_mean_free_path_along_worst_axis_1e-16_ohm_m2": 19.2, "spin_polarisation_of_current_percent": -1}, "ground_state": {"method": "r²SCAN", "program": "dft", "energy_above_hull_meV_per_atom": 89, "magnetic_order": "ferromagnetic"}, "notes_on_the_results": {"notes": ["The plasma frequency is 3.86 eV in the ab plane and 3.03 along c, with a root mean square of 3.60.", "The resistivity times λ is 12.6 × 10⁻¹⁶ Ω m² in the ab plane and 19.2 along c, with a harmonic mean of 14.3.", "The mean plasma frequency is 2.53 eV for the majority spin and 2.57 eV for the minority spin, which add in squares. In these sums the two spins have 0.37 and 0.43 states per eV and atom, with root-mean-square velocities of 3.71 and 3.48 × 10⁵ m/s. With one relaxation time, the current's spin polarisation is 1%, in favour of the minority spin."]}, "run_times": {"this_property": ["r²SCAN single point with band energies, 5 runs (8 atoms, 576 k-points, spin-polarised): from 12 s (bands at 60 k-points) to 24 s (bands at 338 k-points) on 16 vCPUs (AMD EPYC), summing to 93 s.", "BoltzTraP2, band interpolation and Boltzmann transport, 3 runs (8 atoms, 17 bands): from 6 s (60 irreducible k-points) to 8 s (338 irreducible k-points) on 4 vCPUs (Intel Xeon), summing to 22 s.", "Together these used 26 vCPU-minutes."]}}